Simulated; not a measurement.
{"formula": "Zn3WN4", "space_group": "Pmn2_1", "property": "point defect", "of": {"defect": "N vacancy", "site": ["N", "2a", 0, 0.1433, 0.6163]}, "method": {"name": "DD-RSH-CAM supercell at one k-point, with the atoms held where r²SCAN left them after a search in PBEsol, and corrected for its size", "program": "VASP 6.6.1, with our DFT code for the band gap and the permittivities, and pydefect 0.10.1 for the correction", "known_error": "Seven anion vacancies' levels were 0.2 eV from measured ones on average."}, "notes": ["The remaining notes are on the crystal's structure and ground state.", "The gap in r²SCAN is typically 20 to 30% too narrow, by our tests."], "caution": "Some of these results are doubtful; see the notes after them.", "values": {"host_band_gap_eV": 4.21, "stable_charges": [2, 1, 0, -1, -2], "further_charges_may_be_stable": true, "transition_levels": [{"charges": "+2/+1", "above_valence_band_eV": 0.72, "below_conduction_band_eV": 3.49}, {"charges": "+1/0", "above_valence_band_eV": 2.74, "below_conduction_band_eV": 1.47}, {"charges": "0/-1", "above_valence_band_eV": 3.16, "below_conduction_band_eV": 1.05}, {"charges": "-1/-2", "above_valence_band_eV": 3.67, "below_conduction_band_eV": 0.54}]}, "structure": {"cell": {"a": 6.514, "b": 5.634, "c": 5.309}, "sites": [["Zn", "2a", 0, 0.1676, 0], ["Zn", "4b", 0.2487, 0.3324, 0.4993], ["W", "2a", 0, 0.83, 0.5], ["N", "2a", 0, 0.1433, 0.6163], ["N", "2a", 0, 0.8292, 0.1498], ["N", "4b", 0.2366, 0.6735, 0.6159]], "relaxed_in": "r²SCAN", "starting_structure": "a calculated one from the Materials Project"}, "ground_state": {"method": "r²SCAN", "program": "our DFT code", "energy_above_hull_meV_per_atom": 0, "magnetic_order": "none"}, "notes_on_the_results": {"notes": ["Charges from +3 to −3 were calculated, in a supercell of 64 atoms whose images lie 10.1 Å apart. There, at one mean-value k-point, away from Γ, VASP relaxed 20 defect structures with PBEsol, and then, with r²SCAN, the best at each charge that the defect held. A relaxation stops, often at its first step in the second functional, once it is predicted to gain under 4 meV more in the first or 8 meV in the second, and that gain is counted. One that runs out of steps may have up to 50 meV left. The size correction (after Kumagai and Oba) uses a static permittivity of 11.4 to 13.6 by axis. Of three sites it is on the one that is lowest at a charge of +3, by 0.14 and 0.15 eV in PBEsol. Its other charges were started only there, and on another site its levels may differ.", "VASP then ran DD-RSH-CAM on seven of the defect's structures and on the perfect cell, with the atoms held. Those are the states that were stable in r²SCAN or might become so, and the hybrid hasn't tested any other charge. The valence-band top is the perfect cell's highest level, moved by r²SCAN's step from its k-point to the true top, and the gap of 4.2 eV is DD-RSH-CAM's by our DFT code. These values leave out spin–orbit coupling, which hardly changes the ground state's gap. DD-RSH-CAM's share of exact exchange falls from 100% at short range to 16% at long range, which is the inverse of the crystal's electronic permittivity, and is half way between at 0.3 Å. Where a band edge is made of d levels whose shell isn't full, DD-RSH-CAM's gap can be far too wide: by 1 to 3 eV in the monoxides from MnO to NiO (Liu et al., 2020, J. Phys.: Condens. Matter 32, 015502). In our tests it is 0.7 eV too wide in TiO₂, whose shell is empty, and in LiCoO₂, whose cobalt has no moment, it is 6.5 eV where HSE06 gives 4.2.", "As the Fermi level rises through the gap, the defect's charge seems to go from +2 to +1, then 0, then −1, then −2. (+2/+1) lies 0.72 eV above the valence-band top and 3.49 eV below the conduction-band bottom. (+1/0) lies 2.74 eV above the valence-band top and 1.47 eV below the conduction-band bottom. (0/−1) lies 3.16 eV above the valence-band top and 1.05 eV below the conduction-band bottom. (−1/−2) lies 3.67 eV above the valence-band top and 0.54 eV below the conduction-band bottom.", "Counting from the valence-band top, the study from r²SCAN's energies, in HSE06's gap of 3.8 eV, has (+2/+1) at 0.58 eV; (+1/0) at 2.37 eV; (0/−1) at 2.75 eV; (−1/−2) at 3.27 eV; (−2/−3) at 3.80 eV. That puts (+2/+1) 3.26 eV, (+1/0) 1.47 eV, (0/−1) 1.10 eV, (−1/−2) 0.58 eV and (−2/−3) 0.05 eV below HSE06's conduction-band bottom.", "At a charge of +2, with one unpaired electron and 69% of the atoms' spin on one W, its nearest W (at first 1.87 Å away) moves by under 0.05 Å on average, and its 3 nearest Zn (at first 2.04 Å away) move about 0.35 Å outwards. At a charge of +1, its nearest W (at first 1.87 Å away) moves about 0.05 Å inwards, and its 3 nearest Zn (at first 2.04 Å away) move about 0.05 Å inwards. At a charge of 0, with one unpaired electron and 57% of the atoms' spin on one W, its nearest W (at first 1.87 Å away) moves about 0.1 Å inwards, and its 3 nearest Zn (at first 2.04 Å away) move about 0.15 Å inwards. At a charge of −1, its nearest W (at first 1.87 Å away) moves about 0.15 Å inwards, and its 3 nearest Zn (at first 2.04 Å away) move about 0.2 Å inwards. At a charge of −2, with one unpaired electron and 65% of the atoms' spin on one W, its nearest W (at first 1.87 Å away) moves about 0.2 Å inwards, and its 3 nearest Zn (at first 2.04 Å away) move about 0.3 Å inwards.", "At a charge of +3, DD-RSH-CAM leaves a force of 1.5 eV/Å, net of any in the perfect cell, on an atom of a localised state that misses being stable by 0.14 eV, so that state might gain up to some tenths of an eV by relaxing.", "The study in r²SCAN has these doubts, which the hybrid hasn't tested. A separate search, for the crystal's doping limits, found this defect lower, with a formation energy at the valence-band top of 12.29 eV at a charge of −3, though perhaps on another site. So a stable charge or a level may be missing or wrong here.", "In r²SCAN another spin lay about as low at a charge of −1. The hybrid wasn't run with that spin, so such a charge may be more stable than it seems here."]}, "run_times": {"this_property": ["Our DFT code, r²SCAN DFPT permittivity and Born charges with their ground state (16 atoms, 48 k-points, further k-points of its own for the field's response): 59 s on 4 vCPUs (Intel Xeon Platinum 8259CL).", "Our DFT code, RPA@r²SCAN dielectric matrix at one q-point with its ground state (16 atoms, 2 k-points, 813 empty bands, 150 eV screening cutoff): 18 s on 16 vCPUs (AMD EPYC).", "Our DFT code, DD-RSH-CAM single point (16 atoms, 54 k-points): 41 s on 16 vCPUs (AMD EPYC).", "Our DFT code, DD-RSH-CAM's screened stand-in single point with band energies (16 atoms, 54 k-points, bands at 6 k-points): 2.0 min on 16 vCPUs (AMD EPYC).", "Our DFT code, r²SCAN single point (16 atoms, 48 k-points): 11 s on 4 vCPUs (AMD EPYC).", "Our DFT code, HSE06 single point with band energies (16 atoms, 54 k-points, bands at 6 k-points): 1.8 min on 16 vCPUs (AMD EPYC).", "Our DFT code, r²SCAN single point with band energies (16 atoms, 108 k-points, bands at 4 k-points): 21 s on 4 vCPUs (AMD EPYC).", "Our DFT code, r²SCAN DFPT Γ-point phonons, permittivity and Born charges with their ground state (16 atoms, 48 k-points, further k-points of its own for the field's response): 45 s on 16 vCPUs (AMD EPYC).", "pydefect, finite-size charge corrections, 30 runs: 2 to 4 s each on 4 vCPUs, summing to 73 s.", "Its runs, timed or not, include those on the perfect crystal, and the semilocal search for the defect's structures."]}}